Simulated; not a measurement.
{"formula": "CdTe", "space_group": "Fm-3m", "property": "relaxed structure and formation energy", "method": {"name": "r²SCAN+rVV10", "program": "dft", "known_error": "On compounds with a large volume per atom in our tests, it missed measured formation enthalpies by 0.06 eV per atom and volumes by 1.7% on average. Its competing phases and elements may have used one too. Put on one zero, their energies agreed within 0.13 meV per atom in nine of ten, but about one magnetic run in fifty ended in another state."}, "notes": ["A learned potential took the relaxation's first steps, and DFT finished it. No distortion of lower symmetry was looked for, except any that an order of spins or orbitals brings, so the crystal may be unstable against one.", "The values with spin–orbit coupling rest on a further run, with no atom moved. All the others leave it out.", "The hull is built from a list of measured and predicted phases of these elements, in the same method. Most of those were relaxed by a learned potential and then loosely by DFT, which in a few left the potential's cell as it was.", "The states at the Fermi level are averaged over about 0.1 eV.", "The formation energy is relative to hcp Cd and trigonal Te.", "The relaxed crystal is itself among the listed phases, one from the Materials Project."], "values": {"formation_energy_eV_per_atom": -0.398, "energy_above_hull_meV_per_atom": 119, "cohesive_energy_eV_per_atom": 2.31, "band_gap_eV": 0.0, "states_at_fermi_level_per_eV_per_atom": 0.42, "unenhanced_sommerfeld_coefficient_mJ_per_K2_per_mol_of_atoms": 1.0, "density_g_per_cm3": 7.22, "volume_Å3_per_atom": 27.6, "magnetic_order": "none", "formation_energy_with_spin_orbit_eV_per_atom": -0.393, "band_gap_with_spin_orbit_eV": 0.0, "states_at_fermi_level_with_spin_orbit_per_eV_per_atom": 0.44, "dimensions_of_bonding": 3, "is_polar": false, "nearest_neighbours_Å": {"Cd–Te": 3.02}, "neighbours": {"Cd": "6 Te at 3.02 Å [CdTe₆ octahedron]", "Te": "6 Cd at 3.02 Å"}, "lowest_mixture_of_other_formulas": [{"formula": "CdTe2", "space_group": "Pa-3", "share_of_atoms": 0.75, "formation_energy_eV_per_atom": -0.306, "structure_is_by_analogy": true}, {"formula": "Cd", "share_of_atoms": 0.25}], "energy_above_that_mixture_meV_per_atom": -169}, "measured": ["Measured on CdTe (cubic, F-43m): band gap 1.44 eV (direct).", "Measured on CdTe (zinc blende, F-43m): band gap 1.5 eV.", "Measured on CdTe (F-43m): band gap 1.47 eV (300 K).", "Measured on CdTe (β, F-43m): cohesive energy 2.08 eV per atom (298 K).", "Measured on CdTe (F-43m): cohesive energy 2.06 eV per atom (heats of formation).", "Measured on CdTe (F-43m): density 5.86 g/cm³ (300 K).", "Measured on CdTe (F-43m): density 5.85 g/cm³ (300 K).", "Measured on CdTe (cubic, F-43m): density 5.85 g/cm³.", "Measured on CdTe (F-43m): formation enthalpy -92.47 kJ/mol.", "Measured on CdTe (F-43m): formation enthalpy -92.47 kJ/mol, or -0.4792 eV/atom.", "Measured on CdTe (zincblende, F-43m): formation enthalpy -100 kJ/mol.", "Measured on CdTe (F-43m): volume 34.01 Å³/atom (diffraction)."], "structure": {"cell": {"a": 6.044}, "sites": [["Cd", "4a", 0, 0, 0], ["Te", "4b", 0.5, 0.5, 0.5]], "relaxed_in": "r²SCAN+rVV10", "before_relaxation": {"source": "a calculated one from the Materials Project", "space_group": "Fm-3m", "cell": {"a": 6.133}, "sites": [["Cd", "4a", 0, 0, 0], ["Te", "4b", 0.5, 0.5, 0.5]]}}, "notes_on_the_results": {"notes": ["Through its 6 Te, Cd shares edges with 12 Cd, and corners with 6 Cd (Cd–Te–Cd 180°).", "The crystal lies 119 meV per atom above another structure of this formula, a measured one (COD 9008840) in space group F-43m. That structure has a formation energy of −0.517 eV per atom and 34.7 Å³ per atom, and is listed with 2 atoms in its primitive cell. On its own mesh of k-points, that structure's gap is 1.2 eV in r²SCAN+rVV10.", "No lower state came from starting with parallel spins."]}, "run_times": {"relaxation_and_ground_state": ["r²SCAN+rVV10 single point, 4 runs (2 atoms): from 4 s (1,024 k-points, spin-polarised, light settings) to 7 s (6×6×6 k-mesh, spin-polarised) on 4 vCPUs (AMD EPYC), summing to 20 s.", "r²SCAN+rVV10 relaxation, 2 runs (2 atoms): 7 s (12×12×12 k-mesh, 5 steps) and 10 s (16×16×16 k-mesh, 4 steps) on 4 vCPUs (AMD EPYC).", "r²SCAN+rVV10 single point with band energies (2 atoms, 9×9×9 k-mesh, bands at 132 k-points): 3 s on 4 vCPUs (AMD EPYC).", "r²SCAN+rVV10 single point with density of states (2 atoms, 14×14×14 k-mesh): 6 s on 4 vCPUs (AMD EPYC).", "r²SCAN+rVV10+SOC single point with density of states (2 atoms, 14×14×14 k-mesh): 7 s on 16 vCPUs (AMD EPYC).", "Together these used 4.9 vCPU-minutes."]}}